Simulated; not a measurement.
{"formula": "RbCl", "space_group": "Fm-3m", "property": "refractive index and optical absorption", "method": {"name": "r²SCAN+rVV10 by independent particles, moved to HSE06's gap, without excitons, local fields, phonons or spin–orbit coupling", "program": "dft", "known_error": "In our tests on 54 crystals with direct gaps over 1.2 eV, it missed the refractive index measured below the gap by 3% on average, while Abbe numbers were about a quarter too high, and absorption near the edge was often only half the measured."}, "notes": ["The onsets rest on HSE06's gap, which is too narrow in such halides, and leave out excitons, which lower a real edge and so take back part of that error. In our tests on five, that gap lay from 1.5 eV under the measured edge of absorption to 0.3 above it.", "The remaining notes are on the crystal's structure and ground state.", "The gap of a halide in r²SCAN+rVV10 is typically 25 to 35% too narrow, by our tests."], "structure": {"cell": {"a": 6.547}, "sites": [["Rb", "4a", 0, 0, 0], ["Cl", "4b", 0.5, 0.5, 0.5]], "relaxed_in": "r²SCAN+rVV10", "starting_structure": "a measured one from the Crystallography Open Database"}, "values": {"refractive_index_at_long_wavelengths": 1.54, "electronic_permittivity": 2.38, "refractive_index_at_589_nm": 1.56, "abbe_number": 51, "onset_of_direct_absorption_at_1_per_μm_eV": 6.36, "onset_above_band_gap_eV": 0.01, "onset_of_direct_absorption_at_10_per_μm_eV": 7.14, "direct_absorption_at_589_nm_per_μm": 0, "efficiency_of_an_ideal_solar_cell_0.5_μm_thick_by_direct_absorption_percent": 0.0}, "measured": ["The measured electronic permittivity is 2.2 (quoted by Stupka, arXiv:1601.08107, 2016).", "The measured refractive index is 1.494, for visible light, by immersing grains in oil, on a powder (Swanson et al., NBS Circular 539, 1955).", "An index that is measured with visible or near-infrared light lies above its long-wavelength limit, and the more so the nearer the light is to the gap.", "Measured: electronic permittivity 2.19 (NaCl structure, square of refractive index).", "Measured: electronic permittivity 2.19 (rock-salt, square of optical refractive index).", "Measured: refractive index 1.53 (at 351 nm).", "Measured: refractive index 1.49 (rocksalt, single crystal).", "Measured: refractive index 1.4936 (cubic, at 589 nm)."], "ground_state": {"method": "r²SCAN+rVV10", "program": "dft", "energy_above_hull_meV_per_atom": 0, "magnetic_order": "none"}, "notes_on_the_results": {"notes": ["Every transition is moved up by 0.82 eV, which makes the least direct gap 6.35 eV, as in HSE06. That is also its band gap.", "The transition across r²SCAN+rVV10's least direct gap, at Γ, is allowed: its Kane energy 2|p|²/m is 6.29 eV, as a mean over polarisations. That is summed over the 3 transitions within about 0.03 eV of the lowest.", "Up to 13 eV, the mean ε₂, smoothed, has peaks of 3.6 at 9.2 eV and 3.9 at 11.5 eV."]}, "run_times": {"this_property": ["HSE06 single point (2 atoms, 4×4×4 k-mesh): 4 s on 16 vCPUs (AMD EPYC).", "r²SCAN+rVV10 single point with independent-particle optics, 2 runs (2 atoms, 6×6×6 k-mesh): 4 s (1 k-point for the optics, 9 empty bands) and 6 s (14 empty bands) on 4 vCPUs (AMD EPYC).", "Together these used 1.7 vCPU-minutes."]}}